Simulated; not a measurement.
{"material": "amorphous In₅₃Sn₃₄Ga₁₃ oxide", "nominal_atomic_percent": {"Ga": 4.87, "In": 19.85, "O": 62.55, "Sn": 12.73}, "how_its_cells_were_made": "The learned potential PET-MAD-S 1.6 cooled 6 melts of about 98 atoms (starting temperature 3600 to 4200 K) at 80 to 240 K/ps, with its pressure corrected to DFT's, to 45% of their starting temperature, and then to 300 K in a few ps. VASP, in r²SCAN+rVV10 without spin, then relaxed each glass's atoms and volume at 0 K. Springs kept the hot anions from pairing. So fast a quench leaves more disorder than a real glass has, and the composition may really crystallise or unmix.", "cells": 6, "density": {"method": "The volume that VASP's r²SCAN+rVV10 gave after the learned potential's quench.", "known_error": "It was 4% from the measured density (root mean square) in 45 oxide glasses and dense films.", "g_per_cm3": 6.57}, "thermal_conductivity": {"method": "Calculated by the harmonic theory of Allen and Feldman, in r²SCAN+rVV10 without spin, by our plane-wave PAW DFT code. That relaxed each cell's atoms again at its volume, to 0.003 eV/Å, and found its force constants by perturbation theory, at 500 eV and Γ. They were interpolated to 4×4×4 wavevectors, with the long-ranged forces of the Born charges. A mode's diffusivity sums its couplings to the others by the heat flux, and we gave that sum's delta function a Gaussian's standard deviation of 1 to 1.1 meV, which is four spacings of the lower half of the modes. The modes have Bose–Einstein statistics, and the structure is frozen at every temperature. Anharmonicity, the long free paths of sound waves, any electrons' heat and a film's interfaces are left out.", "known_error": "It usually reads low, and it failed its check on films. For about 55 bulk oxide glasses at room temperature, it gave a median 0.8 of the measured value, and 0.65 to 1.1 for eight in ten. About a quarter of those were measured as diffusivities, which we multiplied by our own heat capacities. For 19 oxide and nitride films the median was 0.8 too, but that range was 0.5 to 1.6, and it predicted the changes between one laboratory's films no better than assuming none. In–Zn and In–Ga–Zn oxides read 0.45 to 0.75, and no oxide of Hf or Zr could be checked. Other temperatures are nearly unchecked, and the cold values can be much lower still, as Si₃N₄'s was at 100 K.", "numerical_tests": "In tests on three to fourteen oxide cells each, other k-points, a higher cutoff or HSE06 moved the value at 300 K by under 2%. Twice the atoms moved Al₂O₃'s by 2%, and SiO₂'s by −1 ± 8%. VASP's force constants, with our own sum, agreed within 3% in two cells.", "cautions": ["Some of these results are doubtful; see the notes after them."], "at_300_k_w_per_m_k": 0.783, "its_standard_error_over_the_cells": 0.009, "by_cell_at_300_k_w_per_m_k": {"1": 0.815, "2": 0.769, "3": 0.795, "4": 0.764, "5": 0.799, "6": 0.758}, "thermal_diffusivity_at_300_k_mm2_per_s": 0.318, "by_temperature_w_per_m_k": {"100 K": 0.433, "150 K": 0.571, "200 K": 0.668, "250 K": 0.736, "300 K": 0.783, "400 K": 0.841, "500 K": 0.872, "600 K": 0.891}, "notes_on_the_results": {"cautions": ["In cell 2, some interpolated modes away from Γ are imaginary, and are left out."]}}, "minimum_thermal_conductivity": {"method": "Cahill and Pohl's formula, for comparison, with the speeds of sound from Voigt's averages of VASP's r²SCAN+rVV10 elastic constants. For those a learned potential proposed how the ions follow a strain.", "known_error": "For about 75 oxides and nitrides, the value at 300 K was a median 1.0 times the measured one, and 0.7 to 1.6 for eight in ten. Such cells' Young's moduli average about a fifth under the measured ones, so the speeds are probably a tenth low.", "longitudinal_and_transverse_speeds_km_per_s": [5.01, 2.49], "at_300_k_w_per_m_k": 0.9, "at_high_temperature_w_per_m_k": 1.0}, "thermodynamics": {"method": "Our harmonic sums over the same r²SCAN+rVV10 modes of our DFT code, at constant volume.", "known_error": "They weren't checked against measurements. They leave out anharmonicity, expansion, the glass transition and the configurational entropy.", "heat_capacity_j_per_g_k": {"100 K": 0.165, "150 K": 0.241, "200 K": 0.3, "250 K": 0.344, "300 K": 0.375, "400 K": 0.415, "500 K": 0.438, "600 K": 0.451}, "vibrational_entropy_at_300_k_j_per_k_and_mole_of_atoms": 21.2, "zero_point_energy_mev_per_atom": 64.7}, "vibrations": {"method": "Our sums over the same harmonic r²SCAN+rVV10 modes and Allen–Feldman diffusivities of our DFT code, with the cells pooled. A participation ratio is 1 where all atoms share a mode's energy equally.", "known_error": "They weren't checked against measurements. In four cells of various glasses, VASP's wavenumbers agreed within about 5 cm⁻¹ (root mean square). So small a cell describes the lowest band poorly, and overstates a localised mode's participation ratio.", "columns": ["per cent of the modes", "their mean diffusivity in mm²/s", "per cent of the conductivity at 300 K", "their mean participation ratio at Γ", "per cent of the infrared intensity at Γ, by the Born charges of every cell"], "by_wavenumber_per_cm": {"0 to 50": [2.1, 0.788, 6.6, 0.15, 0.3], "50 to 100": [8.6, 0.485, 16.7, 0.26, 1.4], "100 to 150": [11.0, 0.422, 18.4, 0.32, 2.2], "150 to 200": [9.7, 0.374, 14.0, 0.38, 4.3], "200 to 250": [9.0, 0.287, 9.6, 0.37, 6.4], "250 to 300": [7.5, 0.208, 5.5, 0.36, 6.8], "300 to 350": [6.5, 0.207, 4.5, 0.31, 8.9], "350 to 400": [5.9, 0.226, 4.1, 0.26, 11.3], "400 to 450": [5.9, 0.259, 4.5, 0.26, 15.3], "450 to 500": [6.5, 0.278, 4.9, 0.27, 14.3], "500 to 550": [6.2, 0.262, 4.0, 0.27, 9.0], "550 to 600": [6.2, 0.237, 3.3, 0.23, 6.2], "600 to 650": [5.5, 0.194, 2.2, 0.2, 6.0], "650 to 700": [4.2, 0.162, 1.2, 0.14, 3.9], "700 to 750": [3.3, 0.086, 0.5, 0.08, 2.4], "750 to 800": [1.8, 0.03, 0.1, 0.04, 1.1], "800 to 850": [0.2, 0.007, 0.0, 0.01, 0.3]}}, "dielectric_response": {"method": "Perturbation theory in r²SCAN+rVV10 by our DFT code, on a shifted 2×2×2 mesh, with the ions' part from the harmonic modes at Γ. One soft mode can dominate that part in a cell, so these are medians over every cell.", "known_error": "These weren't themselves checked against measurements. In 356 oxide cells both constants were a median 2% above those of a method in VASP, whose static constant erred by about 25% against measured oxides. That one was 1.6 to 1.8 times too high for five of nine films with much La or Zr, and only 0.4 to 0.6 of the four highest measured constants, those of Nb₂O₅, SrTa₂O₆, LaLuO₃ and a bismuth borate.", "electronic_dielectric_constant": 4.29, "static_dielectric_constant": 15.8, "mean_born_charges_e": {"Ga": 2.98, "In": 3.31, "O": -2.1, "Sn": 4.03}}, "notes_on_the_results": {"remarks": ["1 of the 6 melts showed Bragg peaks at first, and ended amorphous only when cooled again, faster."]}, "run_times": ["r²SCAN+rVV10 relaxation, perturbation theory with a field and Allen–Feldman sums in our DFT code, 6 runs (96 to 104 atoms): 594 to 688 s each on 16 vCPUs (AMD EPYC)."]}